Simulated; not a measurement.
{"step": "TiCpCl3* + SiI3* → TiCpCl2* + SiClI3*", "abbreviations": {"Cp": "cyclopentadienyl, C5H5"}, "face": "TiSi(210)", "about": "Part of a network of reactions for the thermal atomic layer deposition of TiSi on itself. The slab was cut from the crystal at rev-vdW-DF2's lattice (a = 6.520, b = 3.632, c = 4.994 Å), and is 8.2 Å thick, with its lowest 56% of atoms held and Si outermost. In rev-vdW-DF2 it had the lowest surface energy of 38 endings of 9 low-index faces that aren't polar, each in its smallest cell, at chemical potentials midway between those of the film's equilibria with its two neighbouring solids. In rev-vdW-DF2's tests of this slab with Cl, CO and an adatom, a finer k-mesh than the energies' moved an energy of adsorption by up to 0.005 eV (0.3%), a wider cell (where the site was the same) by 0.006 eV (0.4%), and more held layers by 0.03 eV (1.6%), where the percentages are of those energies' mean size.", "method": "Plane-wave PAW DFT in our DFT code. rev-vdW-DF2 made the structures and vibrations, from starts that learned potentials proposed, and r²SCAN+rVV10, optB88-vdW and RPBE are single points on those structures. optB88-vdW is close kin to rev-vdW-DF2, so their agreement shows little, and RPBE has no dispersion, so it binds large fragments too weakly. A star marks what is adsorbed. Each fragment is alone in its cell on a clean face, where a film that grows is crowded and rough. Energies are electronic, with no zero-point energy unless they say so. The slab is Ti64Si64, with its lowest 72 atoms held, in a cell of 1.95 nm² by 27.5 Å, with a dipole correction. Its k-mesh is 2×2 shifted for structures and 2×2 shifted for energies, which are extrapolated from a Gaussian smearing of 0.2 eV. Each energy had a search for lower electronic states. rev-vdW-DF2's also tested for a magnet, and the other methods have spin only where it found one. Wavenumbers are with the slab held still, so by the reduced mass the stretch of a bond to one of its atoms is too low, by up to about half where that atom is much the lighter. Reactants and products are each at their lowest found, and apart, from runs that aren't among those timed here. For a metal complex that any cycle doses, a whole silane, H2, O2, O3 and N2O, that is only among the forms in which it lands from the gas. Atoms count as bonded within 1.22 times the sum of their covalent radii plus 0.1 Å, and hollows of different stacking aren't told apart.", "search": "The learned potential PET-MAD began 36 scans and 80 guesses with the bonds half made, and refined the lowest, which it also tried at 24 other places. Another learned potential climbed from 32 copies of the lowest tops. DFT tried 2 of the lowest paths, and a lower one may exist. Moves between sites and conformers are taken to be faster than the step. One calculator jumped between all these structures, which is the likely cause of any warning on its trajectory's energy.", "known_errors": ["Against 15 barriers of small molecules on Ru, Rh, Ir and NiAl, derived from measurements (three are those of functionals that match molecular beams, one of them RPBE), the mean absolute error was 0.41 eV (46% of the mean size) in rev-vdW-DF2, 0.50 (55%) in r²SCAN+rVV10, 0.35 (39%) in optB88-vdW and 0.16 (18%) in RPBE. On average rev-vdW-DF2 put the 7 from the gas 0.56 eV (77%) too low, the 5 splittings on the surface 0.29 eV (31%) too low and the 3 recombinations 0.28 eV (22%) too high. In rev-vdW-DF2, 29 differences between them of over 0.2 eV (0.87 on average) were 58% off, and 86% had the right sign. So rev-vdW-DF2 missed our pass mark (0.2 eV and 25%, with differences under 50% off and 85% right in sign). RPBE met it. Trends between faces are barely tested. No measured case had a halogen, a precursor or a large ligand, or was on Mo or a silicide.", "In all 26 whole reactions that were checked against tabulated enthalpies (of metal halides, carbonyls and RuO₄), all four methods put the way from the gaseous precursor to the film too far uphill, by a mean 1.6 to 1.9 eV a molecule (47% to 57% of the mean size). Their spread doesn't show this error, and how it's shared among the steps is unknown.", "A random 162 steps were searched again on PET-MAD alone, about three times as hard and from another seed. In rev-vdW-DF2 its top was over 0.1 eV lower (about 14% of a typical barrier) in 24, and that much higher in 11. Only 10 of the lower ones were converged saddles that lead to the products, and those were at most 0.5 eV lower.", "As a test of the program alone, VASP made r²SCAN+rVV10 single points on the same structures for 1099 steps of smaller fragments without spin. Its barriers differed from our DFT code's by a mean 0.004 eV (0.6% of their mean size), and by at most 0.03."], "outcome": "The top is a saddle that was converged on DFT's forces, with a negative curvature along its mode. DFT relaxations from its two sides gave the structures before and after it. Those could stop at 0.05 eV/Å, so either may be a shelf and no true minimum.", "reaction_energy_eV": {"rev-vdW-DF2": 0.11, "r²SCAN+rVV10": 0.06, "optB88-vdW": 0.21, "RPBE": -0.04, "range": "0.25 eV, 238% of their mean size (0.15 eV without RPBE)", "signs": "differ, but only by RPBE's"}, "in_rev-vdW-DF2": {"apart": {"TiCpCl3*": "Ti to 1 Si; Cl to 1 Ti (×3)", "SiI3*": "I to 1 Ti (×3); Si to 1 Si", "TiCpCl2*": "Ti to 2 Si and 3 Ti; Cl to 1 Ti (×2)", "SiClI3*": "Si to 1 Si; I to 1 Ti (×3)"}, "along_the_path": {"before": {"eV_against_the_top_on_the_structures_mesh": -0.05, "parting_Ti1–Cl13_Å": 2.62, "forming_Cl13–Si16_Å": 4.46, "bonded": "Ti to 2 Si and 2 Ti; Cl to 1 Ti (×3); I to 1 Ti; Si to 1 Si; I to 2 Ti"}, "top": {"eV_against_the_top_on_the_structures_mesh": 0.0, "parting_Ti1–Cl13_Å": 3.1, "forming_Cl13–Si16_Å": 4.12, "bonded": "Ti to 2 Si and 2 Ti; Cl to 1 Ti (×3); I to 1 Ti; Si to 1 Si; I to 2 Ti"}, "after": {"eV_against_the_top_on_the_structures_mesh": -0.35, "parting_Ti1–Cl13_Å": 4.19, "forming_Cl13–Si16_Å": 2.25, "bonded": "Ti to 2 Si and 2 Ti; Cl to 1 Ti (×2); Cl to 2 Ti; I to 1 Ti; Si to 1 Si; I to 2 Ti"}}, "at_the_top": {"bonds_to_the_slab_Å": {"Ti1–Si(s)": [2.65, 2.9], "Ti1–Ti(s)": [3.27, 3.41], "Cl12–Ti(s)": [2.34], "Cl13–Ti(s)": [2.3], "Cl14–Ti(s)": [2.62], "I15–Ti(s)": [2.88], "Si16–Si(s)": [2.39], "I17–Ti(s)": [3.05, 3.06]}, "own_bonds_Å": {"Ti1–C2": 2.39, "Ti1–C4": 2.37, "C2–C4": 1.41, "Ti1–C6": 2.38, "C4–C6": 1.42, "Ti1–C8": 2.44, "C6–C8": 1.43, "Ti1–C10": 2.44, "C2–C10": 1.43, "C8–C10": 1.41, "Ti1–Cl12": 2.49, "Ti1–Cl14": 2.42, "I15–Si16": 2.62, "Si16–I17": 2.67, "Si16–I18": 2.54}, "bader_charge_e": -1.21, "bader_charges_e": {"Ti1": 1.53, "C2": -0.13, "C4": -0.12, "C6": -0.16, "C8": -0.14, "C10": -0.11, "Cl12": -0.63, "Cl13": -0.62, "Cl14": -0.66, "I15": -0.39, "Si16": 0.65, "I17": -0.38, "I18": -0.38}, "work_function_eV": {"clean": 4.58, "with_it": 4.51}, "d_band_centre_of_the_bonded_atoms_when_clean_eV": 1.03, "largest_move_of_a_slab_atom_Å": 0.23, "wavenumbers_cm-1": "68i 16 28 31 31 54 55 58 62 65 72 78 91 96 102 144 146 170 175 189 214 246 251 276 277 281 294 306 336 352 586 589 796 800 817 827 830 892 905 1001 1017 1057 1059 1127 1250 1356 1368 1421 1440 3122 3142 3150 3157 3165", "structure_Å": "Ti1 0.00 0.00 1.86; C2 -0.61 0.09 4.17; H3 -0.44 1.01 4.71; C4 0.30 -0.97 4.00; H5 1.31 -1.01 4.41; C6 -0.30 -1.96 3.18; H7 0.15 -2.90 2.88; C8 -1.62 -1.52 2.87; H9 -2.36 -2.05 2.28; C10 -1.81 -0.26 3.48; H11 -2.71 0.34 3.40; Cl12 -1.24 2.15 2.02; Cl13 2.63 -1.62 2.07; Cl14 1.82 1.58 2.00; I15 6.12 -4.88 2.58; Si16 3.61 -5.61 2.33; I17 3.51 -8.26 2.01; I18 2.12 -4.98 4.28; Si(s) 0.05 -0.03 -0.79; Ti(s) 2.34 -1.39 -0.20; Ti(s) -1.25 2.08 -0.32; Si(s) -0.20 -2.24 0.04; Ti(s) 1.88 1.74 -0.61; Ti(s) 5.95 -4.83 -0.30; Si(s) 3.39 -5.66 -0.05; Ti(s) 4.74 -7.86 -0.75; Ti(s) 1.64 -7.55 -0.31"}}, "notes": ["Whatever has over nine atoms other than H is in a wider cell than the rest. Each energy is taken against its own cell's clean slab.", "Past the top further bonds part, to give TiCpCl2* + SiClI2* + I*, so the path doesn't end at the equation's products, and any backward rate follows only from detailed balance."], "run_times": ["a search for a fragment's poses with the learned potential PET-MAD (142 atoms): 2,064 s on 16 vCPUs (Intel Xeon).", "a search for a step's saddles with the learned potential PET-MAD (146 atoms): 4,212 s on 16 vCPUs (AMD EPYC).", "rev-vdW-DF2 search for a saddle and its ends in our DFT code, with the learned potential PET-MAD choosing the steps, 2 runs (146 atoms): 2,862 to 3,472 s each on 16 vCPUs (Intel Xeon).", "rev-vdW-DF2 relaxation of a slab in our DFT code (128 atoms): 98 s on 16 vCPUs (AMD EPYC).", "rev-vdW-DF2 single point on a slab in our DFT code, with a search for lower electronic states, 3 runs (128 to 146 atoms): 168 to 584 s each on 16 vCPUs (AMD EPYC, Intel Xeon).", "r²SCAN+rVV10 single point on a slab in our DFT code, with a search for lower electronic states, 2 runs (128 to 146 atoms): 210 to 363 s each on 16 vCPUs (AMD EPYC, Intel Xeon).", "optB88-vdW single point on a slab in our DFT code, with a search for lower electronic states, 2 runs (128 to 146 atoms): 154 to 158 s each on 16 vCPUs (AMD EPYC, Intel Xeon).", "RPBE single point on a slab in our DFT code, with a search for lower electronic states, 2 runs (128 to 146 atoms): 49 to 82 s each on 16 vCPUs (AMD EPYC).", "searches for saddles and their ends with a learned potential, and not DFT (146 atoms): 43 s on one shared H100.", "rev-vdW-DF2 force constants of an adsorbate by finite differences in our DFT code, 3 runs (146 atoms): 1,410 to 1,901 s each on 16 vCPUs (AMD EPYC)."]}